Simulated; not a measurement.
{"formula": "NdMgNi4", "space_group": "F-43m", "property": "magnetic moments under pressure", "method": {"name": "r²SCAN, from cells of slightly less and more volume with the shape and atoms relaxed, at 0 K", "program": "our DFT code", "known_error": "In our tests of r²SCAN on three strongly magnetic metals, the net moment's fall with pressure was within 12% of the measured one in two of them, but three times too small in YFe₂, and in 29 crystals whose d ln m/d ln V was 1 or more, another meta-GGA found no magnetic order in half, and typically differed by a factor of two in the rest; none of those tests used our PAW files with 4f in the core."}, "notes": ["The remaining notes are on the crystal's structure and ground state.", "Nd is calculated as trivalent, with its 4f electrons held in the core, so their moment and levels are left out. Its PAW file is pslibrary's, regenerated with an added f projector that was set by agreement with VASP."], "caution": "The crystal's structure or ground state is in some doubt; see the notes after the results.", "values": {"log_moment_slope_with_log_volume": 2.98, "hydrostatic_bulk_modulus_GPa": 125}, "structure": {"cell": {"a": 7.031}, "sites": [["Nd", "4a", 0, 0, 0], ["Mg", "4c", 0.25, 0.25, 0.25], ["Ni", "16e", 0.6232, 0.6232, 0.6232]], "relaxed_in": "r²SCAN", "starting_structure": "a calculated one from the Materials Project"}, "ground_state": {"method": "r²SCAN", "program": "our DFT code", "energy_above_hull_meV_per_atom": 0, "magnetic_order_without_4f_moments": "ferromagnetic", "kind_of_order_is_decided_in_this_method": false}, "notes_on_the_results": {"notes": ["With 2% less and more volume (steps of 0.02 in ln V), and the shape and atoms relaxed, in the same magnetic order, the pressure changes by +2.61 and −2.39 GPa, which is a bulk modulus of 125 GPa.", "The integral of the spin density's size, which is 0.19 μB per atom, changes by −6.38% when squeezed and by +5.55% when stretched, so d ln m/d ln V is 2.98. The net moment changes by −0.029 and +0.022 μB per formula unit.", "The remaining notes are on the crystal's structure and ground state.", "The magnetic order is undecided, since the lowest states are too close to rank with confidence. DFT often gives a metal weak moments, outside its 4f shells, that the real one lacks, so this one's may not be real."]}, "run_times": {"this_property": ["Our DFT code, r²SCAN relaxation in a fixed cell, 3 runs (6 atoms, 1,024 k-points, spin-polarised): from 10 s to 14 s (both of those: 3 steps) on 16 vCPUs (AMD EPYC), summing to 35 s."]}}